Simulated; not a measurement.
{"formula": "K3Co(NO2)6", "space_group": "Fm-3", "property": "effective masses", "method": {"name": "r²SCAN+U without spin–orbit coupling or phonons, as the bare bands' conductivity masses, averaged over each edge's carriers at 300 K", "program": "The DFT code and BoltzTraP2 26.3.1"}, "notes": ["The distance to the next band is the least at one k-point, among the states within 0.1 eV of the edge.", "The remaining notes are on the crystal's structure and ground state.", "In a compound of low-spin Fe, Co or Ni without moments, the gap in r²SCAN+U can be too wide as well as too narrow."], "caution": "Some of these results are doubtful; see the notes after them.", "structure": {"cell": {"a": 10.446}, "sites": [["K", "4a", 0, 0, 0], ["K", "8c", 0.25, 0.25, 0.25], ["Co", "4b", 0.5, 0.5, 0.5], ["N", "24e", 0.3139, 0, 0], ["O", "48h", 0, 0.1024, 0.2547]], "relaxed_in": "r²SCAN+U (U = 2.3 eV on Co)", "starting_structure": "a calculated one from the Materials Project"}, "values": {"electron_mass_mₑ": 5.3, "electron_density_of_states_mass_mₑ": 11, "effective_density_of_conduction_states_at_300_K_per_cm3": 9.2e+20, "conduction_bottom_at": "X", "distance_to_the_next_conduction_band_eV": 0.0, "hole_mass_mₑ": 14, "hole_density_of_states_mass_mₑ": 21, "effective_density_of_valence_states_at_300_K_per_cm3": 2.5e+21, "valence_top_at": "X", "distance_to_the_next_valence_band_eV": 0.0}, "ground_state": {"method": "r²SCAN+U", "program": "dft", "energy_above_hull_meV_per_atom": 97, "magnetic_order": "none"}, "notes_on_the_results": {"on_the_method": {"known_error": "We have no test on bands as narrow as its electrons' and holes', whose masses depend strongly on the functional and the U, and whose real carriers often hop as small polarons."}}, "run_times": {"this_property": ["r²SCAN+U single point with band energies, 2 runs (22 atoms, 5×5×5 k-mesh): 9 s (bands at 1 k-point) and 12 s (bands at 18 k-points) on 4 vCPUs (AMD EPYC).", "r²SCAN+U single point with band energies, 4 runs (22 atoms, 5×5×5 k-mesh): from 14 s (bands at 95 k-points) to 26 s (bands at 320 k-points) on 16 vCPUs (AMD EPYC), summing to 81 s.", "BoltzTraP2, band interpolation and Boltzmann transport (22 atoms, 11 bands, 193 irreducible k-points): 6 s on 4 vCPUs (Intel Xeon).", "Together these used 23 vCPU-minutes."]}}